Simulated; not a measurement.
{"formula": "Ba3MgNb2O9", "space_group": "P-3m1", "property": "refractive index and optical absorption", "method": {"name": "r²SCAN by independent particles, moved to HSE06's gap, without excitons, local fields, phonons or spin–orbit coupling", "program": "dft", "known_error": "In our tests on 54 crystals with direct gaps over 1.2 eV, it missed the refractive index measured below the gap by 3% on average, while Abbe numbers were about a quarter too high, and absorption near the edge was often only half the measured."}, "notes": ["The onsets share the error of HSE06's gap. In our tests on 35 oxides of early transition metals to which it gave over 4 eV, HSE06's gap was always wider than the measured one, mostly an edge of absorption, by 1.0 eV on average.", "Coordinates of k are in the reciprocal axes of the conventional cell.", "The remaining notes are on the crystal's structure and ground state.", "In a wide-gap oxide of Ti, V, Nb, Ta, Mo or W, the gap in r²SCAN is typically 0 to 15% below the measured edge of absorption, by our tests."], "values": {"refractive_index_at_long_wavelengths": 2.1, "electronic_permittivity": 4.4, "refractive_index_at_589_nm": 2.15, "refractive_index_at_589_nm_by_polarisation": {"across c": 2.16, "along c": 2.13}, "birefringence_at_long_wavelengths": 0.022, "birefringence_at_589_nm": 0.025, "abbe_number": 29, "onset_of_direct_absorption_at_1_per_μm_eV": 4.64, "onset_above_band_gap_eV": 0.37, "onset_of_direct_absorption_at_10_per_μm_eV": 4.92, "direct_absorption_at_589_nm_per_μm": 0, "efficiency_of_an_ideal_solar_cell_0.5_μm_thick_by_direct_absorption_percent": 0.0}, "structure": {"cell": {"a": 5.785, "c": 7.1}, "sites": [["Ba", "1a", 0, 0, 0], ["Ba", "2d", "1/3", "2/3", 0.3331], ["Mg", "1b", 0, 0, 0.5], ["Nb", "2d", "1/3", "2/3", 0.8211], ["O", "3e", 0.5, 0, 0], ["O", "6i", 0.1718, 0.8282, 0.6745]], "relaxed_in": "r²SCAN", "starting_structure": "a measured one from the Crystallography Open Database"}, "ground_state": {"method": "r²SCAN", "program": "dft", "energy_above_hull_meV_per_atom": 0, "magnetic_order": "none"}, "notes_on_the_results": {"notes": ["Every transition is moved up by 0.99 eV, which makes the least direct gap 4.49 eV, as in HSE06. The band gap in HSE06 is 4.27 eV, and without phonons nothing is absorbed between the two.", "The transition across r²SCAN's least direct gap, at a point near k = (0, 0, 0.1), is forbidden or nearly so: its Kane energy 2|p|²/m is under 0.01 eV. The first transition at that point whose mean Kane energy is 1 eV or more lies 0.23 eV higher.", "The polarisations' onsets lie close together: their spread, from where one reaches 1 per μm to where all do, is 0.01 eV.", "Up to 11 eV, the mean ε₂, smoothed, has peaks of 6.9 at 6.6 eV and 6.2 at 9.6 eV."]}, "run_times": {"this_property": ["HSE06 single point with band energies (15 atoms, 36 k-points, bands at 2 k-points): 43 s on 16 vCPUs (Intel Xeon).", "r²SCAN single point with independent-particle optics, 2 runs (15 atoms, 100 k-points): 8 s (1 k-point for the optics, 49 empty bands) and 14 min (70 empty bands) on 4 vCPUs.", "Together these used 70 vCPU-minutes."]}}